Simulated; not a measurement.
{"what": "the Ga 2p and N 1s XPS lines at a defect", "defect": "a vacancy of N", "place": "3.3 Å into the GaN from interface 2, the N face, (000-1), of GaN under Si₃N₄", "stack": "Si₃N₄ on the polar faces of GaN", "series": ["XPS lines: the N vacancy in a stack of Si₃N₄ on the polar faces of GaN, by its depth at interface 2, the N face, (000-1), of GaN under Si₃N₄"], "model": "The clean cell has 292 atoms and is 11.5 × 11.5 Å in the plane. It repeats 12 Å of GaN and 11 Å of amorphous Si₃N₄, with no vacuum. In the plane the GaN has r²SCAN's lattice constant (a = 3.184 Å). The film is one small network of about 3.0 g/cm³, which stands in for the glass. 10% of its atoms are H, which its band edges and permittivity leave out. Interface 1 has 13 Ga–N bonds to the film. Interface 2 has seven N–Si bonds to the film, with three threefold N atoms left unbonded to it. Both faces' bonding was chosen by counting electrons, to fill every bond and to offset the crystal's polarisation. In r²SCAN the highest filled level, which lies mostly on N in the film, is 0.4 eV over the channel's valence edge. The cell has one twofold N atom, five fourfold N atoms and one fivefold Si atom. The cell is one of 48 networks that were annealed by switching bonds under a model of springs, with 21 H atoms on chosen sorts of site. The learned potential PET-MAD relaxed the lowest, and r²SCAN chose among eight for a low energy, a clean gap, a small field in the channel and a usual density. The cell was aged until 47 anneals and pushes with PET-MAD proposed nothing that r²SCAN put 0.01 eV lower. r²SCAN then relaxed its atoms and its period. A real interface has many local structures, and this is only one.", "method": "XPS binding energies by ΔSCF in VASP 6.6.1, with plane waves to 420 eV and PAW potentials, in the screened hybrid HSE06, the meta-GGA r²SCAN and the GGA PBEsol, each self-consistent. A binding energy is the total energy with one core electron taken from one atom, less the ground state's, with the atoms held. The valence electrons relax about the hole. The hole is spherical and has no spin, and the other core electrons are frozen, so there are no multiplets, spin–orbit splittings, satellites or widths. The structures were relaxed beforehand in our DFT code's HSE06. The runs have the one k-point (¼, ¼, ¼). The electron leaves the cell, and the hole's periodic images are removed by this study's own solution of Komsa and Pasquarello's model, with the layers' calculated optical permittivities. That leaves a lone hole at its nearest interface, with the thick layer on each side going on for ever, and with any layer of under 8.5 Å between them as it is. No layer has free carriers. The defect has the lowest form that a search found near its site, from starts that were built by rule or proposed by learned potentials. It's named as it was built, and its bonds show what it became. Only a few of the added and near atoms have a hole. Most near ones were picked for a bond to an added atom or for the largest change of their potential in our DFT code, so they aren't typical. Each charge has the spin that a search for lower electronic states found in our DFT code, and keeps it with the hole. Of the charges that stayed at the defect, those given are up to three that HSE06 has lowest as the Fermi level crosses the gap of GaN, with the one at its top, and the neutral one of a bare O vacancy. None under −4 was tried, and those over +4 only for some impurities and added protons. The defect's own images are removed by that model too, with static permittivities, and its cell is lined up with the clean stack at the far atoms. The PAW files are Ga_d, H, N and Si_GW. VASP's warning from BRMIX comes once, as a charged cell's run starts from neutral atoms' densities, and is harmless there. Where mixing didn't settle, a run went on by direct minimisation, and any error from FEXCP is that first try's.", "known_errors": "Against measurements, this study's HSE06 values (r²SCAN's at metals) were off on average by 0.32 eV (28.4%) in 55 shifts of atoms at interfaces or defects (with the right sign in 50 of the 51 of 0.3 eV or more), 0.33 eV (12.1%) in 16 shifts between layers (with the right sign in 16 of the 16 of 0.3 eV or more) and 0.42 eV (42% of a typical shift of 1 eV) in 38 lines counted from another element's or from a metal's Fermi level. Our marks are 25% with nine right signs in ten for each of the first two groups, and 0.5 eV for the third. By those, the first misses. Without GeO₂'s values, whose miss led us to change Ge's PAW file, the first group was 0.29 eV (26.6%) off, and the first misses. 49 more measured values have no calculated one. A measured peak's assignment to a bonding is itself often inferred, and some were measured on another shell, as Ga's and Ge's 3d. Of the shifts in the first two groups, Ga's 6 were 0.39 eV (55%) off, too small. As a test of the frozen core, HSE06's shifts between gas molecules were set against all-electron ΔSCF in PySCF: Ga 2p was, on average over 2 shifts, 0.08 eV (5%) too large; N 1s was, on average over 5 shifts, 0.07 eV (2%) off. In r²SCAN, a cell of twice the area moved six shifts in three clean stacks by up to 0.04 eV (4% of a shift of 1 eV), and a 4 × 4 mesh of k-points by up to 0.01. A shift between two layers includes this model's interface dipole. Its error can only be judged from the band offsets, which have the functional's own error too. In our DFT code's HSE06 its barrier for holes from amorphous Si₃N₄ into GaN, at its (0001) face, is 0.10 eV (23%) over the median of 4 laboratories' measurements, which span 1.6 eV. In our DFT code's HSE06 its barrier for holes from GaN into amorphous Si₃N₄, at its (000-1) face, is 0.51 eV (11% of the latter layer's calculated gap) under the median of 2 laboratories' measurements. Over this study's defects the size checks average 0.02, 0.03 and 0.07 eV at charges 0, ±1 and ±2 (about 9, 3 and 6% of the initial-state changes), though far-reaching forms have none. At ±3 and ±4, where few have one, the correction for the defect's images averages 0.4 eV (25%). No higher charge has one, so those are the least sure. ", "notes": ["No value is given where a run didn't converge or gave no result. That is so in HSE06 for Ga55 in charge +3.", "No value is given where the hole pulls an empty level under the filled ones, and draws electrons into it, which sudden photoemission need not do. That is so in r²SCAN and PBEsol for Ga55 in charge +3.", "A hole and its periodic images can pull an empty level under the filled ones, and the lowest state then has electrons in that level, which sudden photoemission need not put there. Where that happened or was likely, or the run didn't settle, the value is instead that of the state which direct minimisation reaches from the ground state's orbitals, with no empty bands, of which VASP warns. That is so in r²SCAN and PBEsol for N7 in charge +3."], "conventions": "A shift is positive where the binding energy is higher, and counts from a layer's mean line in the clean stack: Ga 2p and N 1s from that of the GaN. A mean line is that of the layer's regular inner atoms, with their mean initial state and the mean screening of up to three of them. A shift's initial-state part is that of the core's Kohn–Sham level in the ground state, and its final-state part is the rest, which comes from how the hole is screened. Each binding energy is calculated as a difference from the same line in a gas, and put on an absolute scale by the measured N 1s at 405.56 eV in NH₃ (as given in Huang, J. Chem. Theory Comput., 20, 7990, 2024). A shift uses no measured value. The valence edge of GaN is its bulk's, at the layer's middle in the clean stack, in each functional's own bands, and a crystal's includes spin–orbit coupling. Its distance from this cell's last filled level is our DFT code's, with r²SCAN's for PBEsol. A measurement from the Fermi level is higher by that level's height over the edge. An IAO charge is an atom's charge in our DFT code's intrinsic atomic orbitals, in HSE06, without the hole. Atoms keep their numbers in the clean stack. A depth counts from the plane that divides two layers, which an interface's own atoms can lie on either side of. Interface 1 is the Ga face, (0001), of GaN under Si₃N₄. Interface 2 is the N face, (000-1), of GaN under Si₃N₄. Added atoms follow the last. A change is an atom's binding energy with the defect, less its own in the clean stack. Places in Å count from the defect's centre, with z across the layers. A size check is what a cell of twice the area, relaxed again, would add to a line's initial-state part, going by the potential at that atom in our DFT code's HSE06. The values don't include it.", "mean_lines_of_the_clean_stack": [{"line": "Ga 2p", "layer": "GaN", "inner_atoms": 45, "of_which_a_hole_counts_in_the_mean": 1, "shift_eV": "the zero", "Ga 2p binding energy from the valence edge of GaN, less that of gaseous GaCl₃ from the vacuum, eV": {"HSE06": -11.12, "r²SCAN": -10.55, "PBEsol": -10.24}, "standard_deviation_of_their_initial_state_shifts_in_PBEsol_eV": 0.06, "slope_of_the_layer's_initial_state_shifts_along_z_in_PBEsol_eV_per_nm": -0.04, "part of the line that is screening by the other layers, in the continuum model, eV": 0.02}, {"line": "N 1s", "layer": "GaN", "inner_atoms": 45, "of_which_a_hole_counts_in_the_mean": 1, "shift_eV": "the zero", "N 1s binding energy from the valence edge of GaN, eV": {"HSE06": 395.25, "r²SCAN": 395.7, "PBEsol": 396.15}, "standard_deviation_of_their_initial_state_shifts_in_PBEsol_eV": 0.08, "slope_of_the_layer's_initial_state_shifts_along_z_in_PBEsol_eV_per_nm": -0.04, "part of the line that is screening by the other layers, in the continuum model, eV": 0.02}, {"line": "N 1s", "layer": "amorphous Si₃N₄", "inner_atoms": 38, "of_which_a_hole_counts_in_the_mean": 3, "shift_eV": {"HSE06": 0.13, "r²SCAN": 0.16, "PBEsol": 0.1}, "N 1s binding energy from the valence edge of GaN, eV": {"HSE06": 395.39, "r²SCAN": 395.87, "PBEsol": 396.26}, "standard_deviation_of_their_initial_state_shifts_in_PBEsol_eV": 0.32, "slope_of_the_layer's_initial_state_shifts_along_z_in_PBEsol_eV_per_nm": 0.22, "part of the line that is screening by the other layers, in the continuum model, eV": -0.03}], "the_same_atoms_in_the_clean_stack": [{"atom": "Ga55", "place": "4.0 Å into the GaN from interface 2", "bonds_angstrom": {"N40": 1.945, "N41": 1.947, "N70": 1.952, "N43": 1.954}, "iao_charge": 0.84, "Ga 2p shift, eV": {"HSE06": 0.13, "r²SCAN": 0.12, "PBEsol": 0.11}, "parts_of_PBEsol's_shift_eV": {"initial_state": 0.11, "final_state": 0.0}}, {"atom": "N7", "place": "0.8 Å into the GaN from interface 2", "bonds_angstrom": {"Ga19": 1.868, "Ga20": 1.873, "Ga25": 1.877}, "bond_angles_degrees": [108, 113, 114], "iao_charge": -0.92, "N 1s shift, eV": {"HSE06": -0.9, "r²SCAN": -0.85, "PBEsol": -0.82}, "parts_of_PBEsol's_shift_eV": {"initial_state": -0.83, "final_state": 0.01}}], "with_the_defect": [{"charge": "+3", "net_spin_moment_mu_B": 0, "Fermi levels at which our DFT code's HSE06 has it lowest of the charges that stayed at the defect, in eV over the valence edge of GaN where that layer comes nearest, in a gap of 3.21 eV": [0.0, 0.65], "place": "3.3 Å into the GaN from interface 2", "atoms_with_a_hole": [{"atom": "Ga55", "which": "2.4 Å from the defect's centre", "place": "4.1 Å into the GaN from interface 2", "bonds_angstrom": {"N70": 1.858, "N41": 1.862, "N43": 1.868}, "bond_angles_degrees": [117, 118, 119], "iao_charge": 0.89, "size_check_eV": 0.01}, {"atom": "N7", "which": "2.7 Å from the defect's centre", "place": "1.2 Å into the GaN from interface 2", "bonds_angstrom": {"Ga25": 1.811, "Ga19": 1.887, "Ga20": 1.893}, "bond_angles_degrees": [110, 124, 126], "iao_charge": -0.87, "N 1s shift, eV": {"HSE06": 0.75, "r²SCAN": 0.74, "PBEsol": 0.67}, "parts_of_PBEsol's_shift_eV": {"initial_state": 0.87, "final_state": -0.2}, "change_eV": {"HSE06": 1.64, "r²SCAN": 1.58, "PBEsol": 1.49}, "parts_of_PBEsol's_change_eV": {"initial_state": 1.7, "final_state": -0.21}, "size_check_eV": 0.01}], "near_atoms_angstrom": {"Ga54": [1.53, -1.56, 0.88], "Ga55": [0.48, 2.15, 0.86], "Ga52": [-2.2, -0.62, 0.82], "Ga25": [-0.03, -0.01, -2.63], "N7": [-1.68, -0.49, -2.07], "N31": [2.98, -0.75, 0.04], "N45": [0.82, -3.05, 0.0], "N43": [2.14, 2.32, 0.04], "N41": [-0.96, 3.03, 0.08], "N70": [0.4, 1.76, 2.68], "N69": [1.28, -1.31, 2.71], "N67": [-1.83, -0.53, 2.67], "N10": [0.39, 1.91, -2.65], "N34": [-2.32, -2.36, 0.15], "N35": [-3.23, 0.78, 0.12], "Ga85": [-0.07, -0.03, 3.33], "N9": [1.39, -1.32, -2.94]}, "PBEsol's initial-state changes of the near atoms' lines, with no hole, eV": {"Ga54 2p": 1.94, "Ga55 2p": 1.97, "Ga52 2p": 1.82, "Ga25 2p": 1.68, "N7 1s": 1.7, "N31 1s": 1.37, "N45 1s": 1.35, "N43 1s": 1.32, "N41 1s": 1.33, "N70 1s": 1.34, "N69 1s": 1.3, "N67 1s": 1.29, "N10 1s": 1.13, "N34 1s": 1.19, "N35 1s": 1.18, "Ga85 2p": 1.16, "N9 1s": 1.18}}, {"charge": "+1", "net_spin_moment_mu_B": 0, "Fermi levels at which our DFT code's HSE06 has it lowest of the charges that stayed at the defect, in eV over the valence edge of GaN where that layer comes nearest, in a gap of 3.21 eV": [0.66, 2.9], "place": "3.3 Å into the GaN from interface 2", "atoms_with_a_hole": [{"atom": "Ga55", "which": "1.9 Å from the defect's centre", "place": "4.0 Å into the GaN from interface 2", "bonds_angstrom": {"N70": 1.941, "N41": 1.96, "N43": 1.973}, "bond_angles_degrees": [105, 108, 109], "iao_charge": 0.62, "Ga 2p shift, eV": {"HSE06": 0.5, "r²SCAN": 0.44, "PBEsol": 0.42}, "parts_of_PBEsol's_shift_eV": {"initial_state": 0.83, "final_state": -0.41}, "change_eV": {"HSE06": 0.38, "r²SCAN": 0.32, "PBEsol": 0.31}, "parts_of_PBEsol's_change_eV": {"initial_state": 0.72, "final_state": -0.41}, "size_check_eV": 0.02}, {"atom": "N7", "which": "3.0 Å from the defect's centre", "place": "1.0 Å into the GaN from interface 2", "bonds_angstrom": {"Ga25": 1.807, "Ga19": 1.875, "Ga20": 1.879}, "bond_angles_degrees": [110, 122, 123], "iao_charge": -0.89, "N 1s shift, eV": {"HSE06": -0.16, "r²SCAN": -0.12, "PBEsol": -0.15}, "parts_of_PBEsol's_shift_eV": {"initial_state": -0.03, "final_state": -0.12}, "change_eV": {"HSE06": 0.74, "r²SCAN": 0.72, "PBEsol": 0.67}, "parts_of_PBEsol's_change_eV": {"initial_state": 0.81, "final_state": -0.14}, "size_check_eV": 0.02}], "near_atoms_angstrom": {"Ga55": [0.38, 1.67, 0.75], "Ga54": [1.22, -1.22, 0.76], "Ga52": [-1.82, -0.52, 0.76], "Ga25": [-0.05, -0.01, -2.5], "N7": [-1.78, -0.53, -2.31], "N31": [2.97, -0.76, 0.06], "N45": [0.83, -2.99, 0.03], "N41": [-0.92, 2.99, 0.11], "N43": [2.12, 2.3, 0.07], "N35": [-3.14, 0.74, 0.13], "N70": [0.4, 1.75, 2.69], "N34": [-2.27, -2.3, 0.15], "N69": [1.27, -1.29, 2.71], "N10": [0.39, 1.9, -2.63], "N67": [-1.81, -0.53, 2.7], "Ga85": [-0.05, -0.02, 3.36], "N9": [1.38, -1.31, -2.91]}, "PBEsol's initial-state changes of the near atoms' lines, with no hole, eV": {"Ga55 2p": 0.72, "Ga54 2p": 0.76, "Ga52 2p": 0.78, "Ga25 2p": 1.03, "N7 1s": 0.81, "N31 1s": 0.45, "N45 1s": 0.47, "N41 1s": 0.43, "N43 1s": 0.39, "N35 1s": 0.45, "N70 1s": 0.28, "N34 1s": 0.45, "N69 1s": 0.29, "N10 1s": 0.56, "N67 1s": 0.34, "Ga85 2p": 0.24, "N9 1s": 0.59}}, {"charge": "−1", "net_spin_moment_mu_B": 0, "Fermi levels at which our DFT code's HSE06 has it lowest of the charges that stayed at the defect, in eV over the valence edge of GaN where that layer comes nearest, in a gap of 3.21 eV": [2.99, 3.21], "place": "3.3 Å into the GaN from interface 2", "new_bonds_angstrom": {"Ga25–Ga54": 2.76, "Ga52–Ga55": 2.76}, "atoms_with_a_hole": [{"atom": "Ga55", "which": "1.8 Å from the defect's centre", "place": "4.1 Å into the GaN from interface 2", "bonds_angstrom": {"N70": 1.97, "N41": 1.975, "N43": 2.071, "Ga52": 2.758}, "iao_charge": 0.55, "Ga 2p shift, eV": {"HSE06": -0.6, "r²SCAN": -0.61, "PBEsol": -0.56}, "parts_of_PBEsol's_shift_eV": {"initial_state": -0.07, "final_state": -0.49}, "change_eV": {"HSE06": -0.73, "r²SCAN": -0.73, "PBEsol": -0.67}, "parts_of_PBEsol's_change_eV": {"initial_state": -0.18, "final_state": -0.49}, "size_check_eV": -0.01}, {"atom": "N7", "which": "2.9 Å from the defect's centre", "place": "1.0 Å into the GaN from interface 2", "bonds_angstrom": {"Ga19": 1.864, "Ga20": 1.871, "Ga25": 1.91}, "bond_angles_degrees": [107, 111, 123], "iao_charge": -0.9, "N 1s shift, eV": {"HSE06": -1.4, "r²SCAN": -1.34, "PBEsol": -1.29}, "parts_of_PBEsol's_shift_eV": {"initial_state": -1.1, "final_state": -0.19}, "change_eV": {"HSE06": -0.51, "r²SCAN": -0.5, "PBEsol": -0.47}, "parts_of_PBEsol's_change_eV": {"initial_state": -0.27, "final_state": -0.2}, "size_check_eV": -0.02}], "near_atoms_angstrom": {"Ga54": [1.22, -1.18, 0.41], "Ga55": [0.2, 1.62, 0.79], "Ga25": [0.14, -0.15, -1.92], "Ga52": [-1.74, -0.33, 0.79], "N7": [-1.7, -0.49, -2.31], "N43": [2.05, 2.26, 0.1], "N69": [1.25, -1.25, 2.57], "N34": [-2.22, -2.21, 0.2], "N31": [3.08, -0.78, 0.03], "N45": [0.86, -3.07, -0.02], "N41": [-0.97, 3.06, 0.12], "N10": [0.4, 1.88, -2.59], "N70": [0.39, 1.8, 2.75], "Ga85": [-0.06, -0.01, 3.31], "N35": [-3.22, 0.8, 0.13], "N67": [-1.85, -0.51, 2.77], "Ga19": [-2.21, -2.19, -1.75]}, "PBEsol's initial-state changes of the near atoms' lines, with no hole, eV": {"Ga54 2p": -0.11, "Ga55 2p": -0.18, "Ga25 2p": -0.62, "Ga52 2p": -0.27, "N7 1s": -0.27, "N43 1s": -0.23, "N69 1s": -0.29, "N34 1s": -0.22, "N31 1s": -0.43, "N45 1s": -0.36, "N41 1s": -0.33, "N10 1s": -0.48, "N70 1s": -0.47, "Ga85 2p": -0.38, "N35 1s": -0.41, "N67 1s": -0.49, "Ga19 2p": -0.28}}], "agreement_of_the_functionals_on_the_changes": {"margin": 0.1, "all methods": {"on_each_atom's_sign": {"agree": 5, "disagree": 0}, "on_each_pair's_order": {"agree": 10, "disagree": 0}}, "r²SCAN against HSE06": {"on_each_atom's_sign": {"agree": 5, "disagree": 0}, "on_each_pair's_order": {"agree": 10, "disagree": 0}, "mean_difference": -0.026, "mean_absolute_difference_as_percent_of_the_mean_size": 3.7, "mean_absolute_difference_in_changes_between_atoms_as_percent_of_their_mean_size": 3.3}, "PBEsol against HSE06": {"on_each_atom's_sign": {"agree": 5, "disagree": 0}, "on_each_pair's_order": {"agree": 10, "disagree": 0}, "mean_difference": -0.038, "mean_absolute_difference_as_percent_of_the_mean_size": 9.7, "mean_absolute_difference_in_changes_between_atoms_as_percent_of_their_mean_size": 8.8}}, "median minutes for one hole on 32 CPUs, with each functional starting from the last one's orbitals": {"PBEsol": 4.5, "r²SCAN": 5.2, "HSE06": 43.0}, "run_times": ["single points of the ground state in VASP, in PBEsol, then r²SCAN, then HSE06, 4 runs (291 to 292 atoms): 5,352 to 8,676 s each on 32 vCPUs (AMD EPYC, Intel Xeon).", "single points with a core hole in VASP, in PBEsol, then r²SCAN, then HSE06, 13 runs (291 to 292 atoms): 1,924 to 6,865 s each on 32 vCPUs (AMD EPYC, Intel Xeon).", "single points with a core hole in VASP, in PBEsol, then r²SCAN (291 atoms): 1,454 s on 32 vCPUs (Intel Xeon).", "single points with a core hole and no empty bands in VASP, from PBEsol's ground state, in PBEsol, then r²SCAN (291 atoms): 831 s on 32 vCPUs (AMD EPYC)."]}